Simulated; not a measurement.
{"formula": "FeIr3Al2", "space_group": "P4/mmm", "property": "orbital make-up of the electronic states", "method": {"name": "r²SCAN, with Löwdin's projections of the states", "program": "our DFT code", "known_error": "In our tests on 61 crystals, our DFT code and VASP agreed within 0.05 eV on a centre and 1 point on a share nine times in ten, but another choice of orbitals often changes a share by 10 to 60% of itself, and typically moves a centre by 0.1 eV, or by 0.3 for an early metal's d and 0.7 for a metal's p."}, "notes": ["Our DFT code projects the states on free atoms' orbitals, made orthogonal by Löwdin's method, and our own script averages over energy, so counts and shares are approximate.", "A shell's centre is the mean energy of the middle 80% of its filled states, over all its element's atoms, and its marks are the means around their 10% and 90% points. Its count includes its share of the bonds, so a formally empty shell has one too.", "Energies are from the Fermi level, and states are counted down to −12 eV, or −17 for Al 3p. A shell may have gaps between its marks, so its centre is a mean and needn't be a level. Weight in a distant band can pull a mark far out, and the centre too.", "Densities of states are of both spins, and are converged to about 5%, except beside narrow peaks and in dips. Those at the Fermi level are averaged over about 0.1 eV, so beside a steep edge they take in its tail.", "The rest of the states lies in shells that aren't named, such as most elements' outer s, or in no orbital, as between the atoms. Most metals' empty p shells aren't projected on, so their neighbours' counts and shares take in part of that weight.", "These states are calculated without spin–orbit coupling, which would split Ir 5d.", "The remaining notes are on the crystal's structure and ground state.", "r²SCAN puts the magnetic metals Cr, Fe and Co too low in energy beside many of their compounds, so one that has been made can seem unstable, most of all where that element is among its competing phases.", "r²SCAN can give a metal moments that are too large, or that the real one lacks, and can choose the wrong order."], "values": {"filled_shells": {"Fe 3d": {"electrons_per_atom": 6.4, "centre_eV": -4.18, "lower_mark_eV": -6.2, "upper_mark_eV": -1.5}, "Ir 5d": {"electrons_per_atom": 8.2, "centre_eV": -3.82, "lower_mark_eV": -6.5, "upper_mark_eV": -1.7}, "Al 3p": {"electrons_per_atom": 2.2, "centre_eV": -5.37, "lower_mark_eV": -9.1, "upper_mark_eV": -2.0}}, "states_at_the_fermi_level_per_eV_per_atom": 0.22, "mean_states_per_eV_per_atom_in_ranges_from_the_fermi_level": {"−1.5 to 0 eV": 0.31, "−0.3 to 0 eV": 0.21, "0 to 0.3 eV": 0.31, "0 to 1.5 eV": 0.71}, "shares_at_the_fermi_level_percent": {"Fe 3d": 42, "Ir 5d": 41, "Al 3p": 7, "the rest": 10}, "states_at_the_fermi_level_per_eV_per_atom_of_its_element": {"Fe 3d": 0.56, "Ir 5d": 0.19, "Al 3p": 0.048}}, "structure": {"cell": {"a": 2.99, "c": 9.036}, "sites": [["Fe", "1a", 0, 0, 0], ["Ir", "1d", 0.5, 0.5, 0.5], ["Ir", "2h", 0.5, 0.5, 0.1698], ["Al", "2g", 0, 0, 0.3325]], "relaxed_in": "r²SCAN", "starting_structure": "a calculated one from the Alexandria database"}, "ground_state": {"method": "r²SCAN", "program": "our DFT code", "energy_above_hull_meV_per_atom": 15, "magnetic_order": "ferromagnetic"}, "notes_on_the_results": {"notes": ["Within 1.5 eV of the Fermi level the density of states, per eV and atom and averaged over about 0.1 eV, is highest (1.05) at +0.65 eV. Within 1.5 eV of the Fermi level it is lowest (0.17) at −0.65 eV."]}, "run_times": {"this_property": ["Our DFT code, r²SCAN single point with density of states (6 atoms, 576 k-points, 3,872-point k-mesh for the density of states, spin-polarised): 21 s on 16 vCPUs (AMD EPYC)."]}}